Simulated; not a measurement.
{"formula": "CsMnScCl6", "space_group": "P312", "property": "band gap", "method": {"name": "HSE06, without phonons or spin–orbit coupling", "program": "dft"}, "notes": ["HSE06's band edges were sought on its k-mesh, at points where the ground state's bands lie at or near their edges, and where its own levels pointed to a narrower gap. So a place that symmetry doesn't fix is usually taken from those bands, and is only rough.", "Excitations within a partly filled d shell can absorb light far below this gap.", "Coordinates of k are in the reciprocal axes of the conventional cell.", "The remaining notes are on the crystal's structure and ground state.", "r²SCAN+U+rVV10 can choose the wrong magnetic order, or give one to a crystal that really has none."], "caution": "The crystal's structure or ground state is in some doubt; see the notes after the results.", "structure": {"cell": {"a": 6.518, "c": 7.732}, "sites": [["Cs", "1a", 0, 0, 0], ["Mn", "1d", "1/3", "2/3", 0.5], ["Sc", "1f", "2/3", "1/3", 0.5], ["Cl", "6l", 0.3734, 0.0052, 0.3137]], "relaxed_in": "r²SCAN+U+rVV10 (U = 1.7 eV on Mn)", "starting_structure": "a calculated one from the Alexandria database"}, "values": {"band_gap_eV": 4.66, "gap_type": "direct", "valence_top_at": "near k = (0, 0, 0.08)", "conduction_bottom_at": "near k = (0, 0, 0.08)", "least_direct_gap_eV": 4.66, "sizes_of_the_largest_moments_within_atomic_spheres_μB": {"Mn": 4.5}}, "ground_state": {"method": "r²SCAN+U+rVV10", "program": "dft", "energy_above_hull_meV_per_atom": 32, "band_gap_eV": 3.53, "magnetic_order": "ferromagnetic", "kind_of_order_is_decided_in_this_method": false}, "notes_on_the_results": {"notes": ["Both edges belong to the majority spin.", "The remaining notes are on the crystal's structure and ground state.", "The magnetic order is undecided, since the lowest states are too close to rank with confidence.", "The gap depends on the order: in r²SCAN+U+rVV10 and on the same k-points, another state, with opposed spins and no net moment, has a gap that is 0.06 eV wider."], "on_the_method": {"known_error": "We have no test on such salts of divalent manganese, and in our tests on ten ionic halides without moments, to which it gave 4 to 6 eV, HSE06 was 1.1 to 2.6 eV narrower than the measured band gap."}}, "run_times": {"this_property": ["HSE06 single point with band energies (9 atoms, 3×3×3 k-mesh, bands at 6 k-points, spin-polarised): 57 s on 16 vCPUs (Intel Xeon)."]}}